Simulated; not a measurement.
{"material": "amorphous SiO₂/largely crystalline HfO₂ with an oxide layer of Mo, at 3.6×10¹⁴ cations/cm²", "family": "thinner and thicker dipole layers between amorphous silica and largely crystalline hafnia", "design": {"dopant": "Mo", "codopant": null, "share": 50, "cations": 4}, "added_cations_1e14_per_cm2": {"Mo": 3.63}, "method": "Learned potentials made this structure. NEP89 quenched the two films, and PET-MAD relaxed them, and then, with every mass set to 25 u, melted the middle of the stack at 5000 K, held it at 3200 K for 4.5 ps, cooled it to 1400 K in 9 ps and then to 100 K, and relaxed it. r²SCAN at 500 eV (PAW, Γ point, dipole correction) then relaxed it for up to 12 steps, towards 0.12 eV/Å. Atoms tagged 0 stayed where the potentials put them, and those tagged 2 moved as one body. The undoped stacks' and crystalline oxides' values were calculated beforehand in the DFT code, with the same PAW files. A threshold shift is the vacuum step of a blank, which is the same stack with a layer of HfO₂, less this stack's. The blank's layer has as many cations as this one. What HSE06 adds to the blank is taken from a blank with eight. No cell was tested for whether bonds still join the silica to the hafnia.", "check_against_measurements": "At this dose the method failed its check. With La, Al and Y, mean shifts from the blank were 0.165 V off, where predicting no shift gives 0.166, though the three came out in the measured order. From the stack with no layer, which wasn't the check's zero, they were 0.05 V off. The measured values were interpolated or scaled from other doses, and the other elements and quantities are unchecked at this one. No measured shift was compared for Mo.", "limits": "There is no silicon channel, gate metal or fixed charge, and the layer was put at the interface by hand. The potentials have no explicit long-range electrostatics. PET-MAD's energies favour large dipoles more than r²SCAN's do, so it probably exaggerates differences between layers. The slab's free faces can set its gap. The melt's height is fixed by an assumed volume for each oxide, which the added thickness mostly repeats.", "note": "This is one small glass. Its step scatters from glass to glass by 0.6 to 1.2 V, depending on the layer, so only the mean of many is a prediction. A state's shares are as the DFT code divides it among the atoms, and another division would give other shares.", "zero_of_the_shifts": "The blank only adds HfO₂ to HfO₂, which should shift nothing, yet its vacuum step lies 0.21 ± 0.05 V from that of the stack with no layer, for an unknown cause. So the zero of these shifts is unsure by about that much, and those from the blank were mostly more negative than the measured ones. This layer's mean shift is negative from the blank and positive from the stack with no layer, so the calculation doesn't show which way it moves a threshold.", "r2SCAN": {"vacuum_step_hafnia_less_silica_eV": -1.588, "slab_gap_eV": 1.794, "highest_filled_state_shares": {"O": 0.96, "Si": 0.04, "Hf": 0.0, "Mo": 0.0}, "lowest_empty_state_shares": {"O": 0.38, "Si": 0.01, "Hf": 0.02, "Mo": 0.59}, "threshold_shift_V": 0.666, "largest_force_left_eV_per_angstrom": 0.115, "dopants": {"Mo": {"effective_coordination_number": 3.98, "oxygen_bond_angstrom": 1.79, "share_of_its_oxygens_on_Si": 0.25, "share_of_its_oxygens_on_Hf": 0.38}}, "Si_O_Si_bridges": 45, "oxygens_on_one_Si": 7, "O_O_bonds": 0}, "structure_from_the_learned_potentials": {"cell_angstrom": [10.5, 10.5, 29.0], "elements": "O O Si Si Si O O O Si O O Si O O Si O Si O Si Si O O O O O Si O Si O O O O Si O Si Si O O Si O O O O Si O O O O O O Si O O Si O O O O O O Si O Si O Si Si O O O Si Si O O O O O O O Hf O O Hf O Hf O Hf Hf O Hf O Hf Hf O O Hf O O O Hf O O O O O O Hf O O Hf O O Hf O O Hf O Hf O Hf O Hf Hf Hf O Hf O Hf O O O Hf O O O O O O O O O Hf O O Hf O O O Mo O O O O O Mo O O O Mo Mo O", "tags": "1110001110011001101110100001111000000010001001111010111100111110101110002211112111212211122112112221222112211121111121111221221112121211221111121111111111111111", "positions_angstrom": [[6.499, 1.909, 10.389], [9.846, 0.873, 10.484], [0.873, 6.056, 11.181], [5.177, 0.056, 6.974], [10.236, 8.836, 7.359], [8.065, 0.122, 8.673], [3.103, 2.916, 12.849], [2.092, 9.742, 10.611], [6.375, 3.286, 11.306], [1.141, 4.42, 7.753], [4.697, 5.555, 5.793], [1.848, 3.118, 11.83], [8.354, 1.998, 12.284], [2.021, 5.082, 5.388], [1.091, 3.98, 6.187], [3.695, 7.781, 12.236], [2.498, 9.803, 14.738], [6.965, 6.523, 6.936], [9.133, 10.098, 9.778], [4.584, 3.978, 9.205], [1.144, 6.284, 9.581], [5.476, 10.496, 8.536], [8.282, 6.299, 9.476], [4.266, 1.364, 6.574], [8.49, 2.088, 6.944], [3.159, 6.142, 5.919], [2.283, 10.496, 5.603], [5.255, 1.222, 9.573], [1.716, 4.725, 11.585], [1.949, 2.131, 10.511], [6.177, 7.053, 12.358], [9.384, 10.019, 6.563], [2.674, 8.983, 6.117], [4.204, 9.258, 6.694], [2.622, 1.268, 6.587], [8.585, 3.684, 6.6], [8.774, 4.814, 7.78], [2.877, 6.382, 7.506], [2.485, 0.722, 9.865], [6.706, 0.15, 6.367], [2.934, 7.616, 5.235], [1.292, 8.655, 6.948], [1.221, 7.488, 11.817], [8.154, 0.487, 7.095], [1.854, 2.555, 6.008], [8.384, 9.119, 10.842], [3.138, 4.594, 9.338], [2.136, 8.692, 15.853], [5.11, 4.094, 10.699], [9.471, 7.399, 7.167], [4.489, 3.574, 13.459], [7.084, 4.106, 6.009], [7.47, 4.472, 11.28], [9.649, 2.278, 11.288], [4.594, 2.451, 8.747], [4.887, 7.19, 14.659], [10.009, 3.853, 5.754], [5.543, 4.683, 8.157], [1.992, 9.539, 13.234], [9.8, 5.79, 11.45], [8.754, 5.024, 10.482], [4.393, 5.185, 13.155], [2.319, 8.675, 11.901], [2.164, 1.002, 8.146], [4.712, 6.788, 13.105], [2.068, 5.464, 8.569], [9.466, 3.522, 10.217], [4.013, 0.709, 10.441], [5.854, 2.934, 12.782], [8.352, 6.4, 7.799], [6.032, 5.204, 6.683], [10.206, 9.215, 8.94], [9.264, 3.44, 22.121], [1.758, 10.301, 21.502], [3.709, 2.167, 17.244], [6.862, 0.362, 14.346], [1.603, 6.695, 17.961], [8.721, 3.64, 14.144], [3.2, 8.701, 21.95], [6.636, 8.571, 15.953], [7.449, 4.749, 20.04], [5.532, 6.585, 16.47], [9.842, 8.785, 23.765], [5.718, 3.826, 20.499], [1.788, 1.706, 23.427], [2.969, 1.665, 21.764], [1.695, 1.764, 16.898], [4.858, 5.873, 20.828], [4.474, 0.586, 18.222], [4.018, 3.483, 21.916], [8.575, 1.522, 21.916], [8.51, 2.025, 18.036], [0.802, 8.845, 19.184], [6.699, 4.857, 22.661], [5.763, 0.246, 21.027], [9.37, 5.403, 16.439], [9.654, 7.135, 21.879], [7.101, 7.848, 23.692], [5.826, 6.721, 22.74], [1.669, 3.669, 17.919], [9.769, 10.276, 21.625], [1.393, 3.657, 21.627], [1.869, 8.753, 23.58], [6.696, 2.137, 21.289], [0.364, 2.623, 12.332], [0.515, 7.027, 23.34], [1.612, 6.916, 21.642], [1.556, 1.838, 20.115], [3.028, 5.172, 18.045], [2.162, 5.19, 19.936], [1.781, 5.132, 23.65], [0.456, 0.211, 19.725], [10.485, 1.069, 17.856], [5.902, 8.018, 9.671], [5.398, 3.359, 16.834], [6.738, 4.952, 16.698], [8.608, 5.344, 21.881], [10.082, 5.171, 20.383], [0.68, 3.649, 19.668], [4.832, 3.079, 14.948], [0.546, 6.88, 19.702], [2.912, 5.277, 21.941], [0.4, 3.489, 23.321], [3.365, 8.384, 19.919], [8.271, 8.644, 22.287], [9.784, 1.524, 23.609], [5.388, 7.607, 19.669], [5.909, 0.855, 16.68], [6.605, 2.51, 18.437], [7.268, 10.438, 22.285], [2.564, 8.537, 17.803], [9.805, 5.315, 23.662], [2.015, 0.731, 15.282], [5.285, 8.492, 21.503], [7.289, 7.172, 21.192], [4.665, 4.176, 18.784], [3.83, 6.868, 23.002], [4.196, 0.125, 22.188], [4.157, 7.039, 17.971], [9.098, 1.345, 19.932], [8.204, 5.537, 18.258], [9.402, 3.676, 18.408], [5.861, 9.776, 19.304], [0.576, 10.374, 23.215], [2.431, 0.119, 18.218], [0.519, 5.425, 14.186], [9.335, 7.01, 18.769], [10.057, 4.409, 15.131], [0.561, 3.047, 15.713], [9.618, 0.758, 14.302], [4.18, 9.943, 14.515], [5.849, 9.772, 11.724], [6.669, 6.955, 18.241], [5.696, 9.976, 15.523], [4.16, 5.045, 16.396], [4.401, 9.416, 17.042], [4.394, 1.492, 20.077], [8.255, 1.692, 14.192], [6.641, 8.408, 11.132], [8.094, 2.09, 16.032]]}, "structure_after_r2SCAN": {"cell_angstrom": [10.5, 10.5, 29.0], "elements": "O O Si Si Si O O O Si O O Si O O Si O Si O Si Si O O O O O Si O Si O O O O Si O Si Si O O Si O O O O Si O O O O O O Si O O Si O O O O O O Si O Si O Si Si O O O Si Si O O O O O O O Hf O O Hf O Hf O Hf Hf O Hf O Hf Hf O O Hf O O O Hf O O O O O O Hf O O Hf O O Hf O O Hf O Hf O Hf O Hf Hf Hf O Hf O Hf O O O Hf O O O O O O O O O Hf O O Hf O O O Mo O O O O O Mo O O O Mo Mo O", "tags": "1110001110011001101110100001111000000010001001111010111100111110101110002211112111212211122112112221222112211121111121111221221112121211221111121111111111111111", "positions_angstrom": [[6.457, 1.892, 10.366], [9.684, 0.952, 10.558], [0.771, 6.206, 11.125], [5.177, 0.056, 6.974], [10.236, 8.836, 7.359], [8.065, 0.122, 8.673], [3.037, 3.12, 12.722], [1.876, 9.941, 10.531], [6.504, 3.27, 11.301], [1.141, 4.42, 7.753], [4.697, 5.555, 5.793], [1.716, 3.262, 11.76], [8.048, 2.47, 12.102], [2.021, 5.082, 5.388], [1.091, 3.98, 6.187], [3.503, 8.15, 12.091], [1.933, 10.372, 14.599], [6.965, 6.523, 6.936], [9.137, 10.121, 9.78], [4.592, 3.973, 9.228], [1.121, 6.329, 9.535], [5.476, 10.496, 8.536], [8.287, 6.412, 9.43], [4.266, 1.364, 6.574], [8.49, 2.088, 6.944], [3.159, 6.142, 5.919], [2.283, 10.496, 5.603], [5.198, 1.218, 9.577], [1.577, 4.879, 11.613], [1.845, 2.277, 10.45], [6.007, 7.33, 12.268], [9.384, 10.019, 6.563], [2.674, 8.983, 6.117], [4.204, 9.258, 6.694], [2.622, 1.268, 6.587], [8.585, 3.684, 6.6], [8.774, 4.814, 7.78], [2.877, 6.382, 7.506], [2.397, 0.862, 9.826], [6.706, 0.15, 6.367], [2.934, 7.616, 5.235], [1.292, 8.655, 6.948], [1.064, 7.662, 11.739], [8.154, 0.487, 7.095], [1.854, 2.555, 6.008], [8.427, 9.109, 10.839], [3.154, 4.642, 9.382], [1.53, 9.309, 15.742], [5.093, 3.967, 10.739], [9.471, 7.399, 7.167], [4.355, 3.944, 13.258], [7.084, 4.106, 6.009], [7.333, 4.667, 11.088], [9.5, 2.418, 11.252], [4.563, 2.458, 8.724], [4.54, 7.58, 14.458], [10.009, 3.853, 5.754], [5.543, 4.683, 8.157], [1.608, 9.85, 13.107], [9.712, 5.899, 11.402], [8.697, 5.128, 10.412], [4.214, 5.522, 12.873], [2.065, 8.933, 11.83], [2.164, 1.002, 8.146], [4.503, 7.132, 12.918], [2.068, 5.464, 8.569], [9.41, 3.634, 10.147], [3.904, 0.782, 10.422], [5.849, 3.21, 12.844], [8.352, 6.4, 7.799], [6.032, 5.204, 6.683], [10.206, 9.215, 8.94], [8.547, 4.263, 21.996], [1.042, 11.123, 21.378], [3.052, 2.882, 17.011], [6.258, 1.044, 14.361], [0.903, 7.468, 17.844], [8.186, 4.342, 13.937], [2.484, 9.524, 21.826], [5.928, 9.246, 15.92], [6.75, 5.559, 19.941], [4.883, 7.288, 16.375], [9.126, 9.607, 23.641], [5.017, 4.639, 20.396], [1.072, 2.528, 23.302], [2.253, 2.487, 21.64], [1.03, 2.482, 16.661], [4.151, 6.698, 20.712], [3.744, 1.358, 18.131], [3.301, 4.305, 21.792], [7.859, 2.344, 21.792], [7.829, 2.805, 17.944], [0.096, 9.641, 19.08], [5.983, 5.679, 22.537], [5.048, 1.056, 20.92], [8.704, 6.109, 16.291], [8.938, 7.957, 21.755], [6.385, 8.67, 23.567], [5.109, 7.543, 22.616], [1.01, 4.388, 17.795], [9.052, 11.098, 21.501], [0.677, 4.479, 21.503], [1.153, 9.575, 23.456], [5.981, 2.951, 21.177], [0.231, 2.744, 12.285], [-0.201, 7.85, 23.216], [0.896, 7.739, 21.517], [0.856, 2.652, 20.002], [2.331, 5.926, 17.905], [1.452, 5.986, 19.796], [1.065, 5.954, 23.525], [-0.221, 1.023, 19.576], [9.797, 1.882, 17.689], [6.008, 8.036, 9.469], [4.769, 4.109, 16.752], [6.096, 5.703, 16.643], [7.892, 6.167, 21.757], [9.356, 5.982, 20.23], [-0.012, 4.445, 19.527], [4.569, 3.71, 14.833], [-0.163, 7.68, 19.566], [2.196, 6.1, 21.817], [-0.316, 4.312, 23.197], [2.658, 9.205, 19.789], [7.555, 9.466, 22.162], [9.068, 2.346, 23.484], [4.685, 8.412, 19.544], [5.34, 1.544, 16.728], [5.948, 3.359, 18.379], [6.552, 11.26, 22.16], [1.864, 9.294, 17.705], [9.088, 6.137, 23.537], [1.377, 1.31, 15.099], [4.569, 9.315, 21.379], [6.574, 8.003, 21.067], [3.936, 4.943, 18.698], [3.114, 7.69, 22.878], [3.48, 0.948, 22.064], [3.458, 7.793, 17.842], [8.424, 2.167, 19.809], [7.533, 6.318, 18.171], [8.711, 4.456, 18.286], [5.162, 10.578, 19.205], [-0.14, 11.196, 23.09], [1.693, 0.912, 18.093], [-0.119, 6.284, 14.094], [8.653, 7.822, 18.585], [9.451, 5.196, 14.975], [0.009, 3.837, 15.501], [8.914, 1.541, 14.313], [3.616, 10.538, 14.465], [5.864, 9.963, 11.343], [5.979, 7.713, 18.164], [5.084, 10.709, 15.517], [3.508, 5.723, 16.282], [3.687, 10.192, 16.988], [3.675, 2.294, 19.953], [7.559, 2.49, 14.153], [6.633, 8.513, 10.954], [7.352, 2.946, 15.924]]}, "run_times": ["melt and quench of 2 cells with the learned potential PET-MAD, 64 runs (160 atoms): 2,015 to 5,347 s each on 4 vCPUs (AMD EPYC, Intel Xeon).", "r²SCAN relaxation, 128 runs (160 atoms): 120 to 696 s each on 16 vCPUs (AMD EPYC, Intel Xeon).", "HSE06 single point, 4 runs (160 atoms): 704 to 788 s each on 16 vCPUs (AMD EPYC, Intel Xeon)."]}